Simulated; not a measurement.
{"formula": "Mn2VO3(PO4)", "space_group": "Cm", "property": "surface energy and band edges", "of": {"face": "(0 0 1)", "terminations": ["half a plane of Mn, with 2 O at 0.99 Å beneath it as cut", "half a plane of Mn, with 2 O at 1.05 Å beneath it as cut"]}, "method": {"name": "r²SCAN+U (U = 1.7 eV on Mn and 1 eV on V) on a slab, with HSE06 for the band edges that are marked so", "program": "dft", "known_error": "We haven't tested such a face's values against measurement."}, "notes": ["The slab was started in the crystal's magnetic order, and no other was tried at the face.", "The moments are sizes, for each element's outermost atoms, however deep those lie. Each is within a sphere whose radius is about 0.4 of its atom's shortest bond, so a change in that bond at the face changes the value by that alone.", "The cut leaves half of one plane on each side, and a face that ends in a whole plane can have very different values.", "The cut breaks 21.1 Mn–O (2.07 to 2.29 Å) bonds per nm², for the two new faces together.", "The slab's two sides differ, so its energy and stress are their means, and any pair of numbers is in the order of the terminations.", "With a U, the d or f electrons at a face may have several states, and no other was sought.", "The slab is bare and stoichiometric. A learned potential (PET-OMat) chose its cut and starting positions, from which r²SCAN+U relaxed it, with its middle held. A reconstruction may have been missed.", "The remaining notes are on the crystal's structure and ground state.", "In our tests on oxides of divalent Mn or Ni, the gap in r²SCAN with a U was mostly too narrow, by up to 1.8 eV.", "r²SCAN+U can choose the wrong magnetic order, or give one to a crystal that really has none."], "caution": "Some of these results are doubtful; see the notes after them.", "values": {"mean_surface_energy_J_per_m2": 0.96, "ionisation_energy_eV": null, "electron_affinity_eV": null, "mean_tensile_surface_stress_averaged_over_directions_N_per_m": -1.3, "outer_atoms_move_out_from_slab_middle_A": [{"Mn": -1.25}, {"Mn": -0.89}], "moment_within_spheres_of_topmost_atoms_μB": [{"Mn": 3.93}, {"Mn": 3.92}], "their_moment_within_spheres_in_the_crystal_μB": [{"Mn": 4.13}, {"Mn": 4.13}]}, "structure": {"cell": {"a": 6.581, "b": 8.641, "c": 4.781, "beta": 102.82}, "sites": [["Mn", "4b", 0, 0.1919, 0], ["V", "2a", 0.2712, 0, 0.5934], ["P", "2a", 0.7306, 0, 0.4071], ["O", "2a", 0.1245, 0, 0.2522], ["O", "2a", 0.5298, 0, 0.5276], ["O", "2a", 0.9106, 0, 0.6767], ["O", "4b", 0.2325, 0.3537, 0.2259], ["O", "4b", 0.2649, 0.1647, 0.7868]], "relaxed_in": "r²SCAN+U (U = 1.7 eV on Mn and 1 eV on V)", "starting_structure": "a calculated one from the Materials Project", "slab": {"atoms": 110, "thickness_A": 23.3, "surface_cell": {"a": 6.58, "b": 8.64, "gamma": 90.0}}}, "ground_state": {"method": "r²SCAN+U", "program": "dft", "energy_above_hull_meV_per_atom": 0, "magnetic_order": "ferromagnetic"}, "notes_on_the_results": {"notes": ["Once relaxed, the slab seems to have an electric field inside, which tilts its levels from one face to the other. So its levels are unreliable, and aren't given as values.", "Relaxing moves Mn atoms by up to 1.4 Å, so the values are of a face that has rearranged, and may no longer end as it was cut."]}, "run_times": {"this_property": ["The learned potential PET-OMat, first guess at the structure, which DFT may not use (11 atoms): 10 s on 4 vCPUs (AMD EPYC).", "The learned potential PET-OMat, screening and relaxations of candidate slabs, 5 runs (at most 96 atoms): from 81 s (1 face) to 7.6 min (13 faces) on 16 vCPUs, summing to 16 min.", "r²SCAN+U single point, 15 runs (spin-polarised): from 20 s (22 atoms, 72 k-points) to 9.6 min (110 atoms, 63 k-points, cell with vacuum) on 16 vCPUs (AMD EPYC), summing to 39 min.", "r²SCAN+U single point, 5 runs (spin-polarised): from 23 s (11 atoms, 96 k-points) to 40 s (33 atoms, 6 k-points, cell with vacuum) on 4 vCPUs (AMD EPYC), summing to 2.3 min.", "r²SCAN+U relaxation in a fixed cell, 4 runs (spin-polarised, cell with vacuum): from 29 s (33 atoms, 12 k-points, 5 steps) to 2.8 min (110 atoms, 6 k-points, 8 steps) on 16 vCPUs (AMD EPYC), summing to 6.3 min.", "r²SCAN+U single point with band energies, 2 runs (20 k-points, spin-polarised, cell with vacuum): 2.1 min (55 atoms, bands at 29 k-points) and 7.2 min (110 atoms, bands at 16 k-points) on 16 vCPUs (AMD EPYC).", "r²SCAN+U single point with band energies (11 atoms, 75 k-points, bands at 1 k-point, spin-polarised): 14 s on 4 vCPUs (AMD EPYC).", "HSE06 single point with band energies (11 atoms, 75 k-points, bands at 4 k-points, spin-polarised): 37 s on 16 vCPUs (AMD EPYC).", "HSE06 single point, 2 runs (6 k-points, spin-polarised, cell with vacuum): 84 s (33 atoms) and 5.7 min (66 atoms) on 16 vCPUs (AMD EPYC).", "Together these used 21 vCPU-hours.", "These runs were for 5 cuts of its faces together."]}}